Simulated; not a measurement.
{"formula": "CeCoGeH", "space_group": "P4/nmm", "property": "band gap", "method": {"name": "HSE06, without phonons or spin–orbit coupling", "program": "dft", "known_error": "In our tests HSE06 closed several narrow gaps, of up to 0.3 eV, and an optical one of 0.75 eV. A zero can also be false where the real crystal has a lower symmetry."}, "notes": ["The remaining notes are on the crystal's structure and ground state.", "r²SCAN leaves the 4f electron of trivalent Ce at the Fermi level, which can make an insulator a metal. A partly filled 4f shell has several states in r²SCAN, and a calculation can end in one that is up to 0.1 eV per atom above the lowest.", "r²SCAN can give a metal moments that are too large, or that the real one lacks, and can choose the wrong order.", "r²SCAN puts the magnetic metals Cr, Fe and Co too low in energy beside many of their compounds, so this crystal's energy above the hull may be too high."], "caution": "Some of these results are doubtful; see the notes after them.", "structure": {"origin_choice": 2, "cell": {"a": 4.034, "c": 7.552}, "sites": [["Ce", "2c", 0.25, 0.25, 0.3263], ["Co", "2a", 0.75, 0.25, 0], ["Ge", "2c", 0.25, 0.25, 0.8325], ["H", "2b", 0.75, 0.25, 0.5]], "relaxed_in": "r²SCAN", "starting_structure": "a measured one from the Crystallography Open Database"}, "values": {"band_gap_eV": 0.0}, "ground_state": {"method": "r²SCAN", "program": "dft", "energy_above_hull_meV_per_atom": 2, "band_gap_eV": 0.0, "magnetic_order": "ferrimagnetic", "kind_of_order_is_decided_in_this_method": false}, "notes_on_the_results": {"notes": ["Neither spin has a gap at the Fermi level in HSE06.", "HSE06's state is the lower of two that were found with the d or f orbitals filled differently, by 10 meV per atom.", "The remaining notes are on the crystal's structure and ground state.", "The magnetic order is undecided, since the lowest states are too close to rank with confidence.", "In its magnetic order, a distortion shifts atoms by up to 0.01 Å, which is averaged out in the structure that is given."]}, "run_times": {"this_property": ["HSE06 single point with band energies, 2 runs (8 atoms, 128 k-points, bands at 8 k-points, spin-polarised): 5.0 to 11 min each on 16 vCPUs (AMD EPYC).", "PBEsol+U single point, 4 runs (8 atoms, 18 k-points, spin-polarised): 9 to 26 s each on 4 vCPUs, summing to 61 s.", "PBEsol+U search for the lowest filling of the orbitals (8 atoms, 18 k-points, spin-polarised, light settings): 61 s on 4 vCPUs (Intel Xeon).", "Together these used 4.4 vCPU-hours."]}}